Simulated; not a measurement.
{"formula": "Ce2ZrS5", "space_group": "Pnma", "property": "a calculation that gave no result", "of": {"calculation": "the electrons' response", "settings": {"functional": "hse06"}}, "method": {"name": "the electrons' response in HSE06, for the crystal as relaxed in r²SCAN", "program": "dft"}, "notes": ["The remaining notes are on the crystal's structure and ground state.", "r²SCAN leaves the 4f electron of trivalent Ce at the Fermi level, which can make an insulator a metal. A partly filled 4f shell has several states in r²SCAN, and a calculation can end in one that is up to 0.1 eV per atom above the lowest.", "Beside the open 4f shell of trivalent Ce, Eu or Yb, the gap in r²SCAN usually opens at the 4f levels, and was 4 to 8 times too narrow in our tests on five oxides.", "r²SCAN can choose the wrong magnetic order, or give one to a crystal that really has none."], "caution": "The crystal's structure or ground state is in some doubt; see the notes after the results.", "structure": {"cell": {"a": 11.577, "b": 8.107, "c": 7.412}, "sites": [["Ce", "8d", 0.1741, 0, 0.046], ["Zr", "4c", 0.0084, 0.25, 0.5738], ["S", "4c", 0.0037, 0.25, 0.944], ["S", "4c", 0.1882, 0.25, 0.3517], ["S", "4c", 0.2924, 0.25, 0.8306], ["S", "8d", 0.0802, 0.5348, 0.6714]], "relaxed_in": "r²SCAN", "starting_structure": "a calculated one from the Materials Project"}, "ground_state": {"method": "r²SCAN", "program": "dft", "energy_above_hull_meV_per_atom": 0, "magnetic_order": "ferromagnetic", "kind_of_order_is_decided_in_this_method": false}, "notes_on_the_results": {"notes": ["It was stopped before it finished.", "The remaining notes are on the crystal's structure and ground state.", "The magnetic order is undecided, since the lowest states are too close to rank with confidence."]}, "run_times": {"this_calculation": ["HSE06 single point (32 atoms, 18 k-points, spin-polarised): 1.9 h on 16 vCPUs (Intel Xeon).", "HSE06 DFPT permittivity and Born charges with their ground state, unfinished (32 atoms, 18 k-points, spin-polarised): 10 h on 32 vCPUs (Intel Xeon).", "Together these used 351 vCPU-hours."]}}